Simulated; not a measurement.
{"formula": "Hg2AsCl2", "space_group": "C2/m", "property": "band gap", "method": {"name": "HSE06, without phonons or spin–orbit coupling, but for the values that name the coupling", "program": "dft", "known_error": "In our tests on 150 semiconductors to which it gave 1 to 4 eV, HSE06 missed the measured gap by 0.3 eV on average, and was up to about 1 eV too narrow in ionic ones."}, "notes": ["HSE06's band edges were sought on its k-mesh, at points where the ground state's bands lie at or near their edges, and where its own levels pointed to a narrower gap. So a place that symmetry doesn't fix is usually taken from those bands, and is only rough.", "The change that spin–orbit coupling makes to the gap is from HSE06 made self-consistent with it.", "Coordinates of k are in the reciprocal axes of the conventional cell.", "The remaining notes are on the crystal's structure and ground state.", "A measured crystal that otherwise matches it is reported with a distortion to a lower symmetry, which the calculated one lacks."], "structure": {"cell": {"a": 8.849, "b": 8.204, "c": 7.829, "beta": 117.08}, "sites": [["Hg", "4e", 0.25, 0.25, 0], ["Hg", "4i", 0.2073, 0, 0.4429], ["As", "4i", 0.1507, 0, 0.1004], ["Cl", "4h", 0, 0.2255, 0.5], ["Cl", "4i", 0.3916, 0, 0.7853]], "relaxed_in": "r²SCAN+rVV10", "starting_structure": "a calculated one from the Alexandria database"}, "values": {"band_gap_eV": 2.17, "gap_type": "indirect", "valence_top_at": "zone-boundary point k = (1, 0, −0.5)", "conduction_bottom_at": "near k = (0.36, 0, −0.01)", "least_direct_gap_eV": 2.75, "least_direct_gap_at": "near k = (0.47, 0, −0.04)", "band_gap_with_spin_orbit_eV": 2.16, "least_direct_gap_with_spin_orbit_eV": 2.74}, "ground_state": {"method": "r²SCAN+rVV10", "program": "dft", "energy_above_hull_meV_per_atom": 0, "band_gap_eV": 1.57, "band_gap_with_spin_orbit_eV": 1.56, "magnetic_order": "none"}, "run_times": {"this_property": ["HSE06 single point with band energies, 2 runs (10 atoms): 15 s (18 k-points, bands at 3 k-points) and 26 s (45 k-points, bands at 6 k-points) on 16 vCPUs (Intel Xeon).", "HSE06+SOC single point with band energies (10 atoms, 18 k-points, bands at 3 k-points): 1.8 min on 16 vCPUs (Intel Xeon).", "Together these used 40 vCPU-minutes."]}}